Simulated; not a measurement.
{"formula": "Cu3NbS4", "space_group": "P-43m", "property": "elastic stiffness", "method": {"name": "r²SCAN, from the stresses under strains of about 1% with the atoms relaxed, at 0 K", "program": "dft", "known_error": "In our tests of r²SCAN on semiconductors and insulators without moments, the bulk modulus was typically 6% from the measured one (167 crystals), and the shear modulus 4%, mostly too high (57)."}, "notes": ["The constants are the independent ones, in Voigt's notation.", "The first three moduli are a polycrystal's, as Hill's means of Reuss's and Voigt's bounds, and they give the sound speeds and the Debye temperature. The hydrostatic bulk modulus is a single crystal's, in the limit of zero pressure. The minimum conductivity is Cahill's estimate of what vibrations alone would carry in the same solid fully disordered, at high temperature, and isn't the crystal's.", "An elastically stable crystal can still have unstable vibrations.", "The remaining notes are on the crystal's structure and ground state.", "r²SCAN puts Cu's and Ag's filled d levels too high, so such a compound's gap is typically 0.6 to 1.1 eV too narrow, and can close."], "values": {"bulk_modulus_GPa": 43.1, "shear_modulus_GPa": 27.5, "young_modulus_GPa": 68.1, "poisson_ratio": 0.24, "elastically_stable": true, "elastic_constants_GPa": {"C11": 100, "C12": 14.6, "C44": 20.4}, "density_g_per_cm3": 4.14, "hydrostatic_bulk_modulus_GPa": 43.1, "bulk_modulus_bounds_GPa": [43.1, 43.1], "shear_modulus_bounds_GPa": [25.7, 29.3], "universal_anisotropy_index": 0.7, "bulk_over_shear_modulus": 1.56, "young_moduli_along_x_y_z_GPa": [96.4, 96.4, 96.4], "linear_compressibilities_along_x_y_z_per_TPa": [7.73, 7.73, 7.73], "longitudinal_sound_speed_km_per_s": 4.39, "transverse_sound_speed_km_per_s": 2.58, "mean_sound_speed_km_per_s": 2.86, "debye_temperature_K": 310, "minimum_lattice_thermal_conductivity_W_per_m_K": 0.71}, "structure": {"cell": {"a": 5.485}, "sites": [["Cu", "3c", 0, 0.5, 0.5], ["Nb", "1b", 0.5, 0.5, 0.5], ["S", "4e", 0.2568, 0.2568, 0.2568]], "relaxed_in": "r²SCAN", "starting_structure": "a measured one from the Crystallography Open Database"}, "ground_state": {"method": "r²SCAN", "program": "dft", "energy_above_hull_meV_per_atom": 0, "magnetic_order": "none"}, "run_times": {"this_property": ["r²SCAN relaxation in a fixed cell for the elastic constants, 3 runs (8 atoms, 108 k-points): from 5 s (1 step) to 33 s (6 steps) on 4 vCPUs (AMD EPYC), summing to 68 s."]}}